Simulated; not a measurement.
{"step": "Ni(CH3CH(CH3)NC(CH3)NC(CH3)CH3)* → Ni* + CH3CH(CH3)NC(CH3)NC(CH3)CH3*", "face": "NiAl(100)", "about": "Part of a network of reactions for the thermal atomic layer deposition of NiAl on itself. The slab was cut from the crystal at rev-vdW-DF2's lattice (a = 2.881 Å), and is 8.6 Å thick, with its lowest 57% of atoms held and Al outermost. In rev-vdW-DF2 its surface energy is 26% above that of the lowest face that was tried, (110), at chemical potentials midway between those of the film's equilibria with its two neighbouring solids. In rev-vdW-DF2's tests of this slab with Cl, CO and an adatom, a finer k-mesh than the energies' moved an energy of adsorption by up to 0.02 eV (1.4%), a wider cell (where the site was the same) by 0.007 eV (0.4%), and more held layers by 0.03 eV (1.9%), where the percentages are of those energies' mean size.", "method": "Plane-wave PAW DFT in our DFT code. rev-vdW-DF2 made the structures and vibrations, from starts that learned potentials proposed, and r²SCAN+rVV10, optB88-vdW and RPBE are single points on those structures. optB88-vdW is close kin to rev-vdW-DF2, so their agreement shows little, and RPBE has no dispersion, so it binds large fragments too weakly. A star marks what is adsorbed. Each fragment is alone in its cell on a clean face, where a film that grows is crowded and rough. Energies are electronic, with no zero-point energy unless they say so. The slab is Al72Ni54, with its lowest 72 atoms held, in a cell of 1.49 nm² by 27.5 Å, with a dipole correction. Its k-mesh is 2×2 shifted for structures and 3×3 shifted for energies, which are extrapolated from a Gaussian smearing of 0.2 eV. Each energy had a search for lower electronic states. rev-vdW-DF2's also tested for a magnet, and the other methods have spin only where it found one. Wavenumbers are with the slab held still, so by the reduced mass the stretch of a bond to one of its atoms is too low, by up to about half where that atom is much the lighter. Reactants and products are each at their lowest found, and apart, from runs that aren't among those timed here. Atoms count as bonded within 1.22 times the sum of their covalent radii plus 0.1 Å, and hollows of different stacking aren't told apart.", "search": "The learned potential PET-MAD began 32 scans, and refined the lowest, which it also tried at 24 other places. Another learned potential climbed from 32 copies of the lowest tops. DFT tried 2 of the lowest paths, and a lower one may exist. Moves between sites and conformers are taken to be faster than the step. One calculator jumped between all these structures, which is the likely cause of any warning on its trajectory's energy.", "known_errors": ["Against 15 barriers of small molecules on Ru, Rh, Ir and NiAl, derived from measurements (three are those of functionals that match molecular beams, one of them RPBE), the mean absolute error was 0.41 eV (46% of the mean size) in rev-vdW-DF2, 0.50 (55%) in r²SCAN+rVV10, 0.35 (39%) in optB88-vdW and 0.16 (18%) in RPBE. On average rev-vdW-DF2 put the 7 from the gas 0.56 eV (77%) too low, the 5 splittings on the surface 0.29 eV (31%) too low and the 3 recombinations 0.28 eV (22%) too high. In rev-vdW-DF2, 29 differences between them of over 0.2 eV (0.87 on average) were 58% off, and 86% had the right sign. So rev-vdW-DF2 missed our pass mark (0.2 eV and 25%, with differences under 50% off and 85% right in sign). RPBE met it. Trends between faces are barely tested. No measured case had a halogen, a precursor or a large ligand, or was on Mo or a silicide.", "In all 26 whole reactions that were checked against tabulated enthalpies (of metal halides, carbonyls and RuO₄), all four methods put the way from the gaseous precursor to the film too far uphill, by a mean 1.6 to 1.9 eV a molecule (47% to 57% of the mean size). Their spread doesn't show this error, and how it's shared among the steps is unknown.", "A random 162 steps were searched again on PET-MAD alone, about three times as hard and from another seed. In rev-vdW-DF2 its top was over 0.1 eV lower (about 14% of a typical barrier) in 24, and that much higher in 11. Only 10 of the lower ones were converged saddles that lead to the products, and those were at most 0.5 eV lower.", "As a test of the program alone, VASP made r²SCAN+rVV10 single points on the same structures for 1099 steps of smaller fragments without spin. Its barriers differed from our DFT code's by a mean 0.004 eV (0.6% of their mean size), and by at most 0.03."], "outcome": "The top is a saddle that was converged on DFT's forces, with a negative curvature along its mode. DFT relaxations from its two sides gave the structures before and after it. Those could stop at 0.05 eV/Å, so either may be a shelf and no true minimum.", "top_above_the_reactants_eV": {"rev-vdW-DF2": 1.05, "r²SCAN+rVV10": 1.27, "optB88-vdW": 0.98, "RPBE": 1.19, "range": "0.29 eV, 26% of their mean size (0.29 eV without RPBE)"}, "reaction_energy_eV": {"rev-vdW-DF2": -0.26, "r²SCAN+rVV10": -0.11, "optB88-vdW": -0.32, "RPBE": -0.24, "range": "0.21 eV, 90% of their mean size (0.21 eV without RPBE)", "signs": "agree"}, "rates": {"about": "By transition-state theory, at kT/h over the highest in free energy of the top and the two sides, with no tunnelling, diffusion or count of equivalent paths. Where two fragments meet, a constant is per site, and is to be multiplied by both coverages. The adsorbate's atoms vibrate harmonically on a rigid slab, with imaginary modes and those under 50 cm⁻¹ raised to that, which understates the entropy of what is loosely bound.", "°C": [200, 300, 400], "forward": {"rev-vdW-DF2_zero_point_change_to_the_top_eV": -0.01, "rev-vdW-DF2_prefactor_over_the_top_at_300_°C_per_s": "2.0e+12", "log10_rate_constant_per_s": {"rev-vdW-DF2": [1.2, 3.2, 4.5], "r²SCAN+rVV10": [-1.1, 1.2, 2.9], "optB88-vdW": [2.0, 3.8, 5.1], "RPBE": [-0.2, 2.0, 3.5], "range": [3.1, 2.6, 2.2], "range_without_RPBE": [3.1, 2.6, 2.2]}}, "backward": {"rev-vdW-DF2_zero_point_change_to_the_top_eV": -0.01, "rev-vdW-DF2_prefactor_over_the_top_at_300_°C_per_s": "2.4e+12", "log10_rate_constant_per_s": {"rev-vdW-DF2": [-1.4, 1.0, 2.7], "r²SCAN+rVV10": [-2.2, 0.3, 2.1], "optB88-vdW": [-1.3, 1.1, 2.7], "RPBE": [-2.7, -0.1, 1.8], "range": [1.4, 1.2, 0.9], "range_without_RPBE": [0.9, 0.8, 0.6]}}}, "in_rev-vdW-DF2": {"apart": {"Ni(CH3CH(CH3)NC(CH3)NC(CH3)CH3)*": "Ni to 4 Al and 1 Ni; C to 1 Al; N to 1 Al", "Ni*": "Ni to 4 Al", "CH3CH(CH3)NC(CH3)NC(CH3)CH3*": "C to 1 Al; N to 1 Al (×2)"}, "along_the_path": {"before": {"eV_against_the_top_on_the_structures_mesh": -0.98, "parting_Ni1–N17_Å": 2.31, "bonded": "Ni to 4 Al and 1 Ni; C to 1 Al; N to 1 Al (×2)"}, "top": {"eV_against_the_top_on_the_structures_mesh": 0.0, "parting_Ni1–N17_Å": 3.52, "bonded": "Ni to 2 Al; C to 1 Al; N to 1 Al (×2)"}, "after": {"eV_against_the_top_on_the_structures_mesh": -1.24, "parting_Ni1–N17_Å": 4.84, "bonded": "Ni to 4 Al; C to 1 Al; N to 1 Al (×2)"}}, "at_the_top": {"bonds_to_the_slab_Å": {"Ni1–Al(s)": [2.25, 2.28], "C6–Al(s)": [2.1], "N11–Al(s)": [1.94], "N17–Al(s)": [1.97]}, "own_bonds_Å": {"C2–C6": 1.53, "C6–C7": 1.53, "C6–N11": 1.51, "N11–C12": 1.35, "C12–C13": 1.51, "C12–N17": 1.34, "N17–C18": 1.49, "C18–C20": 1.53, "C18–C24": 1.53}, "bader_charge_e": -2.78, "bader_charges_e": {"Ni1": -1.04, "C2": 0.0, "C6": -0.25, "C7": -0.0, "N11": -1.37, "C12": 0.99, "C13": 0.02, "N17": -1.36, "C18": 0.32, "C20": 0.01, "C24": 0.01}, "work_function_eV": {"clean": 4.24, "with_it": 3.57}, "largest_move_of_a_slab_atom_Å": 0.16, "wavenumbers_cm-1": "82i 51 73 81 86 96 147 149 152 198 205 205 214 216 221 236 251 284 305 324 358 376 406 418 455 490 564 576 707 762 799 871 893 904 909 926 973 990 1007 1011 1077 1105 1112 1120 1130 1152 1305 1322 1333 1339 1347 1352 1362 1363 1399 1414 1414 1417 1426 1428 1439 1441 1447 1455 1478 2854 2869 2877 2881 2917 2925 2933 2947 2950 2971 2979 2985 3010 3025 3043 3083", "structure_Å": "Ni1 0.00 0.00 1.72; C2 -3.60 4.61 2.74; H3 -3.55 5.59 2.24; H4 -3.35 4.78 3.80; H5 -4.65 4.26 2.70; C6 -2.67 3.58 2.09; C7 -2.71 2.29 2.91; H8 -1.93 1.57 2.60; H9 -3.68 1.79 2.75; H10 -2.63 2.45 4.00; N11 -1.29 4.14 1.84; C12 -0.27 3.76 2.64; C13 -0.46 3.77 4.13; H14 0.36 4.31 4.61; H15 -0.48 2.76 4.55; H16 -1.39 4.28 4.39; N17 0.89 3.39 2.08; C18 2.14 3.18 2.85; H19 2.87 2.87 2.08; C20 2.73 4.46 3.46; H21 2.20 4.80 4.37; H22 2.71 5.29 2.73; H23 3.78 4.28 3.74; C24 2.10 2.01 3.85; H25 1.62 2.27 4.80; H26 1.58 1.15 3.40; H27 3.13 1.70 4.07; Al(s) -1.07 0.94 -0.06; Al(s) 0.96 -1.05 -0.03; Al(s) -3.15 3.06 0.12; Al(s) -1.10 5.00 0.11; Al(s) 0.92 2.99 0.15"}}, "notes": ["Whatever has over nine atoms other than H is in a wider cell than the rest. Each energy is taken against its own cell's clean slab."], "run_times": ["a search for a fragment's poses with the learned potential PET-MAD (153 atoms): 1,385 s on 16 vCPUs (AMD EPYC).", "a search for a step's saddles with the learned potential PET-MAD (153 atoms): 4,420 s on 16 vCPUs (AMD EPYC).", "rev-vdW-DF2 search for a saddle and its ends in our DFT code, with the learned potential PET-MAD choosing the steps (153 atoms): 2,851 s on 16 vCPUs (Intel Xeon).", "rev-vdW-DF2 relaxation of a slab in our DFT code (126 atoms): 69 s on 16 vCPUs (Intel Xeon).", "rev-vdW-DF2 single point on a slab in our DFT code, with a search for lower electronic states, 3 runs (126 to 153 atoms): 41 to 1,974 s each on 16 vCPUs (AMD EPYC, Intel Xeon).", "r²SCAN+rVV10 single point on a slab in our DFT code, with a search for lower electronic states, 2 runs (126 to 153 atoms): 233 to 311 s each on 16 vCPUs (AMD EPYC, Intel Xeon).", "optB88-vdW single point on a slab in our DFT code, with a search for lower electronic states, 2 runs (126 to 153 atoms): 116 to 259 s each on 16 vCPUs (Intel Xeon).", "RPBE single point on a slab in our DFT code, with a search for lower electronic states, 2 runs (126 to 153 atoms): 62 to 196 s each on 16 vCPUs (AMD EPYC, Intel Xeon).", "searches for saddles and their ends with a learned potential, and not DFT (153 atoms): 31 s on one shared H100.", "rev-vdW-DF2 force constants of an adsorbate by finite differences in our DFT code, 5 runs (153 atoms): 978 to 2,717 s each on 16 vCPUs (AMD EPYC, Intel Xeon)."]}